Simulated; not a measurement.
{"material": "P4₂/mnm IrO₂(101) on Im-3m Na(110)", "family": "joints between two conductors", "design": {"substrate": "Na", "film": "IrO2", "fit": 1}, "method": "One abrupt interface between two stoichiometric slabs in vacuum, at 0 K, with the film strained to the substrate. Indices are on the axes of each space group's standard setting. Each crystal was relaxed beforehand in r²SCAN+rVV10 in VASP. The learned potential PET-MAD ranked its faces and endings, and with D3 chose the arrangement, and but for magnetic metals and some other magnets set the film's thinning and inner displacements and each slab's far face, which DFT holds as they are. r²SCAN+rVV10 in our DFT code (PAW, 480 eV, dipole correction) relaxed up to 6 Å on each side of the interface, and the same atoms of each slab alone, for up to three pairs of endings. The values are those of the pair with the highest work of separation less the cost of its two cuts, which is the potential's less what the bare slabs gain in DFT.", "check_against_measurements": {"summary": "The works were compared with published values for 30 pairs. The 6 pairs of solid elements, whose values rest on estimated surface energies, were 0.27 J/m² off (root mean square), but the 24 of a metal on a carbide, nitride or boride, mostly measured as liquid drops and then raised by 28% (the median by which the solid metals' calculated surface energies exceed their liquids' measured surface tensions), were 1.3 J/m² too high on average, and their differences hardly beat predicting none (1.15 against 1.26 J/m²). The work functions of 41 faces, nearly all of elements, were 0.31 eV off, and 0.11 eV too low on average. Works between other compounds, and the distance, are unchecked. About a fifth of the library was added after this comparison: most of its magnets, ordered alloys and semimetals, every crystal of over 24 atoms, and those with Pr, Nd or a noble gas.", "properties": {"work of separation": {"bar": "missed, with an error in a change of 1.18 J/m², against a bar of 0.45 and 1.44 for predicting no change", "least_change_taken_as_resolved": "1.45 J/m²"}, "contact potential": {"bar": "missed, with an error in a change of 0.41 eV, against a bar of 0.30 and 0.82 for predicting no change", "least_change_taken_as_resolved": "0.45 eV"}}}, "warnings": ["Nothing tests how far the two crystals would react in time, or whether this interface could be grown. Other faces, endings or oxygen contents can give very different values."], "caution": "Some of these results are doubtful; see the notes after them.", "substrate": {"formula": "Na", "space_group": "Im-3m", "lattice_lengths_A": [4.183, 4.183, 4.183], "face": "(110)", "cells_in_the_ending": 1, "outer_planes_before_relaxing": "Na, Na at 3.0 Å", "bare_work_function_eV": 2.88}, "film": {"formula": "IrO2", "space_group": "P4_2/mnm", "lattice_lengths_A": [4.47, 4.47, 3.159], "face": "(101)", "cells_in_the_ending": 1, "outer_planes_before_relaxing": "O₂, Ir₂ at 0.8 Å, O₂ at 1.6 Å, O₂ at 2.6 Å", "on_the_relaxed_bare_face": "each element's outermost atom lies at a depth of 0.0 Å for O and 0.8 Å for Ir", "note": "The lattice lengths are the unstrained crystal's, and the bare levels the strained film's.", "bare_work_function_eV": 5.35}, "fit": "2 cells of IrO₂(101) on 4 of Na(110), with [11-1] along [1-13], in 49.5 Å² and 76 atoms; the film is strained by +3.2% and −2.0% in the plane and −0.4% along its normal", "values": {"work_of_separation_J_per_m2": 2.09, "shortest_distance_across_A": 2.2, "contact_potential_eV": 2.47}, "standard_errors": {}, "definitions": {"work_of_separation_J_per_m2": "The energy to part the interface into two relaxed slabs, with the film still strained.", "shortest_distance_across_A": "The shortest distance between an atom of the substrate and one of the film.", "contact_potential_eV": "The film's work function less the substrate's, on the bare faces that join."}, "search": ["the learned potential PET-MAD, with D3's dispersion, relaxed 32 placings, and has a work of separation of 2.34 J/m² for this one", "IrO₂ ends, before relaxing and in one cell of its face, in O₂, Ir₂ at 0.8 Å, O₂ at 1.6 Å, O₂ at 2.6 Å"], "other_endings": [], "bonding": "shortest distance across 2.20 Å (O–Na, the film's atom first); contacts within 1.17 times their covalent radii and 0.7 Å of both atoms' shortest: O–Na 16.2 per nm² at 2.20–2.26 Å", "structure": {"cell_A": [[1.208, 6.831, 0.0], [-7.246, 0.0, 0.0], [0.0, 0.0, 35.84]], "symbols": "Na Na Na Na Na Na Na Na Na Na Na Na Na Na Na Na O O Ir Ir O O O O Ir Ir O O O O Ir Ir O O O O Ir Ir O O O O Ir Ir O O O O Ir Ir O O O O Ir Ir O O O O Ir Ir O O O O Ir Ir O O O O Ir Ir O O", "substrate_atoms": 16, "positions_from_the_learned_potential_A": [[-2.41, 1.71, 6.76], [-2.41, 6.83, 9.72], [-2.09, 1.68, 12.64], [-3.29, 0.06, 15.93], [-3.62, 5.12, 6.76], [-4.83, 3.41, 9.72], [-3.71, 5.07, 12.64], [-6.29, 3.47, 15.95], [-6.04, 1.71, 6.76], [-6.04, 6.83, 9.72], [-5.72, 1.71, 12.65], [-6.96, 0.13, 15.89], [0.0, 5.12, 6.76], [-1.21, 3.41, 9.72], [-0.1, 5.07, 12.67], [-2.72, 3.56, 15.9], [-2.24, 4.86, 29.08], [-1.68, 0.14, 29.0], [-2.17, 6.57, 28.25], [-5.96, 6.73, 28.26], [0.65, 4.95, 27.48], [-1.11, 2.86, 27.54], [-0.61, 0.29, 26.47], [-1.93, 5.87, 26.45], [-0.76, 2.07, 25.73], [-0.13, 5.46, 25.71], [-0.87, 3.81, 24.91], [-5.6, 5.1, 24.93], [-0.91, 6.0, 23.94], [-0.38, 1.26, 23.92], [-2.2, 0.92, 23.14], [-1.6, 4.34, 23.14], [-5.31, 6.09, 22.33], [0.19, 3.98, 22.36], [-2.36, 4.87, 21.37], [-1.82, 0.13, 21.34], [-2.45, 6.62, 20.55], [1.16, 6.63, 20.56], [0.52, 4.96, 19.8], [-1.26, 2.88, 19.83], [-0.87, 0.31, 18.81], [-2.11, 5.8, 18.74], [-4.01, 5.49, 18.0], [-0.3, 5.42, 18.0], [-0.92, 3.83, 17.1], [-5.74, 5.18, 17.18], [-6.47, 1.44, 29.08], [-4.7, 3.56, 29.0], [-6.4, 3.15, 28.25], [-2.94, 3.32, 28.26], [-3.58, 1.54, 27.48], [-4.13, 6.27, 27.54], [-3.63, 3.7, 26.47], [-6.16, 2.45, 26.45], [-3.78, 5.48, 25.73], [-4.36, 2.04, 25.71], [-5.09, 0.4, 24.91], [-2.59, 1.69, 24.93], [-5.14, 2.58, 23.94], [-3.4, 4.68, 23.92], [-5.22, 4.34, 23.14], [-5.82, 0.92, 23.14], [-2.29, 2.68, 22.33], [-4.03, 0.57, 22.36], [-6.59, 1.45, 21.37], [-4.84, 3.54, 21.34], [-6.67, 3.2, 20.55], [-3.06, 3.21, 20.56], [-3.71, 1.54, 19.8], [-4.28, 6.29, 19.83], [-3.89, 3.72, 18.8], [-6.34, 2.38, 18.74], [-0.99, 2.07, 18.0], [-4.53, 2.01, 18.0], [-5.15, 0.41, 17.1], [-2.72, 1.76, 17.18]], "relaxed_positions_A": [[-2.41, 1.71, 6.76], [-2.41, 6.83, 9.72], [-2.1, 1.68, 12.7], [-3.31, 0.04, 15.91], [-3.62, 5.12, 6.76], [-4.83, 3.41, 9.72], [-3.73, 5.07, 12.69], [-6.31, 3.44, 15.95], [-6.04, 1.71, 6.76], [-6.04, 6.83, 9.72], [-5.73, 1.72, 12.69], [-6.99, 0.1, 15.83], [0.0, 5.12, 6.76], [-1.21, 3.41, 9.72], [-0.12, 5.07, 12.74], [-2.76, 3.54, 15.87], [-2.24, 4.86, 29.05], [-1.68, 0.14, 28.97], [-2.16, 6.56, 28.22], [-5.96, 6.73, 28.23], [0.65, 4.95, 27.45], [-1.1, 2.85, 27.51], [-0.6, 0.28, 26.44], [-1.93, 5.86, 26.42], [-0.76, 2.07, 25.7], [-0.13, 5.45, 25.68], [-0.86, 3.81, 24.88], [-5.6, 5.1, 24.9], [-0.91, 5.99, 23.91], [-0.37, 1.26, 23.89], [-2.2, 0.92, 23.11], [-1.59, 4.33, 23.11], [-5.31, 6.09, 22.3], [0.21, 3.97, 22.33], [-2.34, 4.86, 21.35], [-1.83, 0.14, 21.32], [-2.44, 6.61, 20.52], [1.17, 6.63, 20.54], [0.51, 4.96, 19.77], [-1.24, 2.88, 19.81], [-0.85, 0.29, 18.78], [-2.11, 5.83, 18.7], [-4.02, 5.49, 17.98], [-0.31, 5.42, 17.97], [-0.96, 3.83, 17.1], [-5.75, 5.16, 17.19], [-6.47, 1.44, 29.05], [-4.7, 3.55, 28.97], [-6.39, 3.15, 28.22], [-2.94, 3.31, 28.23], [-3.57, 1.54, 27.45], [-4.12, 6.27, 27.51], [-3.62, 3.7, 26.44], [-6.16, 2.45, 26.42], [-3.78, 5.48, 25.7], [-4.35, 2.04, 25.68], [-5.09, 0.39, 24.88], [-2.58, 1.69, 24.9], [-5.14, 2.58, 23.91], [-3.39, 4.68, 23.89], [-5.22, 4.33, 23.11], [-5.82, 0.92, 23.11], [-2.29, 2.67, 22.3], [-4.02, 0.55, 22.33], [-6.57, 1.45, 21.35], [-4.84, 3.56, 21.32], [-6.66, 3.2, 20.52], [-3.06, 3.21, 20.54], [-3.71, 1.54, 19.77], [-4.26, 6.3, 19.81], [-3.87, 3.71, 18.78], [-6.34, 2.41, 18.7], [-1.0, 2.07, 17.99], [-4.53, 2.0, 17.97], [-5.19, 0.41, 17.1], [-2.73, 1.74, 17.19]], "largest_force_eV_per_A": 0.042}, "notes_on_the_results": {"warnings": ["The joined cell has rearranged, moving an atom of Na in Na by 1.6 Å, and another search could end elsewhere.", "In the joined cell, through much of the slab of Na, some distances between neighbours have changed by about 0.3 Å beyond any strain, so it may no longer have the structure that is named."]}, "run_times": ["structure search with the learned potential PET-MAD and D3 (76 atoms): 196 s on 16 vCPUs (Intel Xeon).", "r²SCAN+rVV10 relaxation of a slab in our DFT code, 3 runs (16 to 76 atoms): 29 to 76 s each on 16 vCPUs (Intel Xeon).", "r²SCAN+rVV10 single point of a slab in our DFT code, 3 runs (16 to 76 atoms): 36 to 331 s each on 16 vCPUs (Intel Xeon)."]}